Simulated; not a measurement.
{"formula": "Be2Ge2AsP3", "space_group": "C2", "property": "surface energy and band edges", "of": {"face": "(0 0 1)", "terminations": ["As, with Be at 0.61 Å beneath it as cut", "Be, with P at 0.45 Å beneath it as cut"]}, "method": {"name": "r²SCAN on a slab, with HSE06 for the band edges that are marked so", "program": "dft", "known_error": "We haven't tested such a face's values against measurement."}, "notes": ["The surface stress is rough: in our test on one face of a metal, it went from 0.8 to 1.9 N/m with the mesh and the thickness.", "The cut breaks 6.5 Be–P (2.18 Å), 3.3 Be–As (2.25 Å) and 3.3 Ge–As (2.41 Å) bonds per nm², for the two new faces together.", "The slab's two sides differ, so its energy and stress are their means, and any pair of numbers is in the order of the terminations.", "The slab is bare and stoichiometric. A learned potential (PET-OMat) chose its cut and starting positions, from which r²SCAN relaxed it, with its middle held. A reconstruction may have been missed."], "caution": "Some of these results are doubtful; see the notes after them.", "structure": {"cell": {"a": 11.739, "b": 5.235, "c": 5.241, "beta": 116.47}, "sites": [["Be", "4c", 0.1283, 0, 0.87], ["Ge", "4c", 0.1265, 0.513, 0.3815], ["As", "2a", 0, 0.2265, 0], ["P", "2b", 0, 0.7838, 0.5], ["P", "4c", 0.2499, 0.2571, 0.7739]], "relaxed_in": "r²SCAN", "starting_structure": "a calculated one from the Open Quantum Materials Database", "slab": {"atoms": 40, "thickness_A": 23.5, "surface_cell": {"a": 5.23, "b": 6.43, "gamma": 66.0}}}, "values": {"mean_surface_energy_J_per_m2": 1.31, "ionisation_energy_eV": null, "electron_affinity_eV": null, "mean_tensile_surface_stress_averaged_over_directions_N_per_m": 1.6, "outer_atoms_move_out_from_slab_middle_A": [{"As": 0.0}, {"Be": -0.71}]}, "ground_state": {"method": "r²SCAN", "program": "dft", "energy_above_hull_meV_per_atom": 4, "magnetic_order": "none"}, "notes_on_the_results": {"notes": ["Once relaxed, the slab seems to have an electric field inside, which tilts its levels from one face to the other. So its levels are unreliable, and aren't given as values.", "The slab has no gap, because its faces have states of their own or charge passes between them. Moments or a larger reconstruction could open a gap and lower the energy.", "Another cut of this face gives 1.17 J/m², as the mean of its two sides.", "Another cut of this face gives 1.19 J/m².", "The remaining notes are on the crystal's structure and ground state.", "At its size, the gap in r²SCAN is typically 20 to 40% too narrow, by our tests, and can be under half the real one."]}, "run_times": {"this_property": ["The learned potential PET-OMat, first guess at the structure, which DFT may not use (8 atoms): 12 s on 4 vCPUs (Intel Xeon).", "The learned potential PET-OMat, screening and relaxations of candidate slabs, 3 runs (at most 128 atoms): from 69 s (1 face) to 5.0 min (15 faces) on 16 vCPUs (AMD EPYC), summing to 7.4 min.", "r²SCAN single point, 36 runs: from 9 s (16 atoms, 126 k-points) to 3.3 min (80 atoms, 54 k-points, cell with vacuum) on 16 vCPUs (AMD EPYC), summing to 26 min.", "r²SCAN single point, 10 runs: from 9 s (8 atoms, 96 k-points) to 77 s (24 atoms, 25 k-points, cell with vacuum) on 4 vCPUs, summing to 4.1 min.", "r²SCAN relaxation in a fixed cell, 14 runs (cell with vacuum): from 15 s (24 atoms, 9 k-points, 5 steps) to 88 s (80 atoms, 10 k-points, 6 steps) on 16 vCPUs, summing to 10 min.", "r²SCAN relaxation in a fixed cell (48 atoms, 8 k-points, cell with vacuum, 7 steps): 5 s on one H100 GPU.", "r²SCAN single point with band energies, 6 runs (cell with vacuum): from 48 s (40 atoms, 25 k-points, bands at 20 k-points) to 2.1 min (80 atoms, 18 k-points, bands at 18 k-points) on 16 vCPUs (AMD EPYC), summing to 9.2 min.", "r²SCAN single point with band energies, 2 runs (8 atoms, bands at 1 k-point): 7 s (48 k-points) and 9 s (5×5×5 k-mesh) on 4 vCPUs (AMD EPYC).", "HSE06 single point with band energies (8 atoms, 5×5×5 k-mesh, bands at 3 k-points): 25 s on 16 vCPUs (Intel Xeon).", "HSE06 single point, 7 runs (cell with vacuum): from 3.3 min (24 atoms, 9 k-points) to 49 min (48 atoms, 8 k-points) on 16 vCPUs (AMD EPYC), summing to 2.4 h.", "Together these used 53 vCPU-hours and 5 s of an H100.", "These runs were for 8 cuts of its faces together."]}}